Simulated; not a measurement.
{"formula": "CoNi2", "space_group": "C2/m", "property": "relaxed structure and formation energy", "method": {"name": "r²SCAN", "program": "dft", "known_error": "On magnetic metals in our tests, it missed measured formation enthalpies by 0.08 eV per atom and volumes by 2% on average. Its competing phases and elements may have used any of our builds. Put on one zero, their energies agreed within 0.13 meV per atom in nine of ten, but about one magnetic run in fifty ended in another state."}, "notes": ["A learned potential took the relaxation's first steps, and DFT finished it. No distortion of lower symmetry was looked for, except any that an order of spins or orbitals brings, so the crystal may be unstable against one.", "The hull is built from a list of measured and predicted phases of these elements, in the same method. Most of those were relaxed by a learned potential and then loosely by DFT, which in a few left the potential's cell as it was.", "In our tests the cohesive energies of 22 transition metals missed by 0.4 eV per atom on average, and a compound carries its elements' errors in proportion.", "The states at the Fermi level are averaged over about 0.1 eV.", "A label such as Ni1 counts that element's sites, in the structure's order.", "The formation energy is relative to ferromagnetic fcc Co (lower in r²SCAN than its usual form) and ferromagnetic fcc Ni.", "r²SCAN puts the magnetic metals Cr, Fe and Co too low in energy beside many of their compounds, so one that has been made can seem unstable, most of all where that element is among its competing phases. In our tests, the formation energies of CoSb, Co₂P, Zr₂Co, HfCo₂, FeGe, FeSi and Cr₃Si lay about 0.1 to 0.2 eV per atom above measured ones, but those of Pt's alloys with Cr or Fe (CrPt₃, FePt, FePt₃ and Fe₃Pt) lay about as far below.", "r²SCAN can give a metal moments that are too large, or that the real one lacks, and can choose the wrong order."], "structure": {"cell": {"a": 9.122, "b": 2.455, "c": 5.86, "beta": 104.78}, "sites": [["Co", "4i", 0.0277, 0, 0.3089], ["Ni", "4i", 0.3047, 0, 0.3599], ["Ni", "4i", 0.3634, 0, 0.9743]], "relaxed_in": "r²SCAN", "before_relaxation": {"source": "a calculated one from the Alexandria database", "space_group": "C2/m", "cell": {"a": 9.21, "b": 2.5, "c": 5.888, "beta": 104.92}, "sites": [["Co", "4i", 0.027, 0, 0.3067], ["Ni", "4i", 0.3066, 0, 0.3622], ["Ni", "4i", 0.3627, 0, 0.972]]}}, "values": {"formation_energy_eV_per_atom": 0.007, "energy_above_hull_meV_per_atom": 24, "cohesive_energy_eV_per_atom": 4.67, "band_gap_eV": 0.0, "states_at_fermi_level_per_eV_per_atom": 0.96, "unenhanced_sommerfeld_coefficient_mJ_per_K2_per_mol_of_atoms": 2.26, "density_g_per_cm3": 9.23, "volume_Å3_per_atom": 10.57, "magnetic_order": "ferromagnetic", "kind_of_order_is_decided_in_this_method": true, "net_moment_μB_per_formula_unit": 3.33, "dimensions_of_bonding": 3, "is_polar": false, "nearest_neighbours_Å": {"Co–Co": 2.42, "Ni–Ni": 2.43}, "neighbours": {"Co": "3 Co (1 at 2.42 and 2 at 2.45 Å) and 9 Ni (2 at 2.46 and 7 at 2.47 Å) [anticuboctahedron]", "Ni1": "7 Ni (3 at 2.45, 2 at 2.46 and 2 at 2.48 Å) and 5 Co (2 at 2.46 and 3 at 2.47 Å) [anticuboctahedron]", "Ni2": "8 Ni at 2.43 to 2.49 Å and 4 Co at 2.47 Å [anticuboctahedron]"}, "lowest_mixture_of_other_formulas": [{"formula": "CoNi", "space_group": "Pmma", "share_of_atoms": 0.571, "formation_energy_eV_per_atom": -0.024, "structure_is_from": "our own calculations"}, {"formula": "CoNi8", "space_group": "I4/mmm", "share_of_atoms": 0.429, "formation_energy_eV_per_atom": -0.007, "structure_is_from": "Alexandria"}], "energy_above_that_mixture_meV_per_atom": 24}, "notes_on_the_results": {"notes": ["Another structure of this formula, one from Alexandria in space group Immm, lies 18 meV per atom below the crystal. That structure has a formation energy of −0.011 eV per atom and 10.6 Å³ per atom, and is listed with 3 atoms in its primitive cell. On its own mesh of k-points, that structure's gap is zero in r²SCAN."]}, "run_times": {"relaxation_and_ground_state": ["The learned potential PET-OMat, first guess at the structure, which DFT may not use (6 atoms): 11 s on 4 vCPUs (AMD EPYC).", "r²SCAN single point, 8 runs (6 atoms): from 12 s (480 k-points, light settings) to 40 s (480 k-points, spin-polarised, light settings) on 4 vCPUs (Intel Xeon), summing to 3.2 min.", "r²SCAN single point, 29 runs (spin-polarised): from 5 s (12 atoms, 240 k-points, light settings) to 28 s (12 atoms, 672 k-points) on 16 vCPUs, summing to 6.8 min.", "r²SCAN relaxation, 5 runs (spin-polarised): from 15 s (12 atoms, 300 k-points, 5 steps) to 76 s (6 atoms, 648 k-points, 7 steps) on 16 vCPUs, summing to 2.9 min.", "r²SCAN single point, 2 runs (6 atoms, 480 k-points, spin-polarised, light settings): 2.0 to 2.2 min each on 4 vCPUs (Intel Xeon).", "r²SCAN single point (6 atoms, 480 k-points, spin-polarised, light settings): 2.0 min on 16 vCPUs (AMD EPYC).", "r²SCAN single point with band energies, 2 runs (6 atoms, 1,536 k-points, spin-polarised): 18 s (bands at 437 k-points) and 25 s (bands at 436 k-points) on 16 vCPUs.", "Together these used 3.8 vCPU-hours."]}}